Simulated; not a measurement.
{"material": "HfO2 with Y on 6.25% of the cation sites and compensating vacancies on 1.56% of the O sites, stress-free", "wanted": "its permittivity, stiffness and piezoelectric constants", "series": ["Fluorite oxides with 2 Y on cation sites and 1 anion vacancy, in a cell of 32 formula units, stress-free: the host changes", "HfO2 with 2 X on cation sites and 1 anion vacancy, in a cell of 32 formula units, stress-free: the element X changes", "HfO2 with 2n Y on cation sites and n anion vacancies, in a cell of 32 formula units, stress-free: the number n changes", "HfO2 with 2 Y on cation sites and 1 anion vacancy, in a cell of 32 formula units, stress-free: the dopants' arrangement changes"], "method": "Plane-wave PAW DFT in our DFT code, at 0 K, in a neutral periodic cell of 32 formula units, Hf30Y2O63, with a smooth cutoff centred at 570 eV (510 in HSE06). Structures were searched with the learned potential PET-MAD, and relaxed on the forces of r²SCAN+rVV10. The cations are in one fixed quasi-random arrangement. Vacancies and guest anions are on the lowest sites that a search of each stress-free phase found. The search for the tetragonal phase leans against forms in which Hf and Zr lose their eighth bond, so such a form can lie lower. The cell's edges are relaxed and its angles held, but for the monoclinic one. Values in r²SCAN, PBEsol, LDA and HSE06 are each relaxed again in that functional, on its own lattice. Gaps are between the last filled and the first empty level on four k-points that include Γ, after a search for lower electronic states. Optical permittivities and Born charges are by perturbation theory, on k-points that our DFT code refines. The ions' harmonic response, the stiffness and the Berry phases are by finite differences on the k-point (¼, ¼, ¼), and in HSE06 on those four points.", "definitions": "Permittivities are relative and at fixed strain, stiffnesses are at fixed field, and piezoelectric constants are the proper ones. All are those of one domain, with no part from moving walls, hopping defects or a change of phase. Axes 1, 2 and 3 are x, y and z, which lie along or near each cell's a, b and c. In the polar phase a is the long axis, and c points along the polarisation as counted from the fluorite structure. The tetragonal phase has a cell like the fluorite's, and its fourfold axis is that of its largest shift, which is usually a. d33f is along c, with the plane across it clamped. A mean is a third of the trace. The effective polar frequency is that at which one vibration with all the Born charges' strength would give the ions' part of the permittivity. The shifts are means along axis 3, for a field or a strain along it, and linearity is tested only there. Coordinations are Hoppe's effective ones.", "known_errors": ["Mean errors of r²SCAN+rVV10 against measurements at room temperature, with marks that were set beforehand: monoclinic and polar fluorites' static permittivity, 17% on 4 values (mark 25%); bulk yttria-stabilised zirconia's static permittivity, 21% on 4 values (mark 20%) and 44% on 1 change with doping, which misses; doped tetragonal and cubic films' static permittivity, 41% on 6 values (mark 25%), which misses; yttria-stabilised zirconia's optical permittivity, 9% on 1 value (mark 10%).", "For HfO2 and its alloys alone, the sizes were off by these amounts: static permittivity −31 to +145% (8 values).", "For ZrO2 and its alloys alone, the sizes were off by these amounts: static permittivity −11 to +27% (6 values); optical permittivity +9% (1 value).", "Laboratories differ by up to about half on these permittivities. Stiffnesses, piezoelectric constants, strained films and uncompensated vacancies weren't checked against measurements.", "Against denser k-meshes, in one or two doped cells, the semilocal permittivities, stiffnesses and e33 moved by 0.2% at most, and the shears' e by under 2%, but the one k-point splits tetragonal HfO2's two equal principal values by up to 6%.", "In 16 polar cells VASP, along our DFT code's patterns of shifts, differed on average by 2.9% in the ions' part of ε33, 3.7% in e33 and 0.6% in C33.", "In 3 doped hafnias, the standard deviation between two or three quasi-random arrangements was 0 to 2% in the monoclinic phase's mean static permittivity, 1 to 5% in the polar one's, 18 to 39% in the tetragonal one's and 7 to 43% in e33.", "In 5 doped zirconias, the standard deviation between two or three quasi-random arrangements was 0 to 1% in the monoclinic phase's mean static permittivity, 1 to 10% in the polar one's, 2 to 7% in the tetragonal one's and 3 to 32% in e33."], "doubts": ["Some of these results are doubtful; see the notes after them."], "phases": {"polar orthorhombic (Pca2₁)": {"mean_static_permittivity": {"r²SCAN+rVV10": 21.0, "r²SCAN": 21.7, "PBEsol": 22.3, "LDA": 21.2, "HSE06": 20.9}, "static_permittivity_11_22_33": {"r²SCAN+rVV10": [18.6, 22.3, 22.1], "r²SCAN": [19.1, 23.2, 22.8], "PBEsol": [19.8, 24.1, 23.0], "LDA": [18.9, 22.9, 21.8], "HSE06": [18.4, 22.1, 22.2]}, "mean_optical_permittivity": {"r²SCAN+rVV10": 4.67, "r²SCAN": 4.64, "PBEsol": 5.06, "LDA": 5.09, "HSE06": 4.36}, "e33_C_per_m2": {"r²SCAN+rVV10": -1.34, "r²SCAN": -1.21, "PBEsol": -1.26, "LDA": -1.4, "HSE06": -1.2}, "e31_C_per_m2": {"r²SCAN+rVV10": -1.35, "r²SCAN": -1.6, "PBEsol": -1.31, "LDA": -1.02, "HSE06": -1.62}, "e32_C_per_m2": {"r²SCAN+rVV10": -1.39, "r²SCAN": -1.39, "PBEsol": -1.33, "LDA": -1.31, "HSE06": -1.33}, "e15_C_per_m2": {"r²SCAN+rVV10": -0.19, "r²SCAN": -0.26, "PBEsol": -0.19, "LDA": -0.11, "HSE06": -0.27}, "e24_C_per_m2": {"r²SCAN+rVV10": 0.6, "r²SCAN": 0.59, "PBEsol": 0.65, "LDA": 0.68, "HSE06": 0.51}, "d33_pm_per_V": {"r²SCAN+rVV10": -2.2, "r²SCAN": -1.6, "PBEsol": -2.0, "LDA": -2.6, "HSE06": -1.6}, "d31_pm_per_V": {"r²SCAN+rVV10": -2.0, "r²SCAN": -3.2, "PBEsol": -2.1, "LDA": -0.8, "HSE06": -3.4}, "d32_pm_per_V": {"r²SCAN+rVV10": -2.0, "r²SCAN": -1.9, "PBEsol": -2.0, "LDA": -2.1, "HSE06": -1.6}, "d15_pm_per_V": {"r²SCAN+rVV10": -2.2, "r²SCAN": -3.2, "PBEsol": -2.3, "LDA": -1.2, "HSE06": -3.3}, "d24_pm_per_V": {"r²SCAN+rVV10": 6.6, "r²SCAN": 6.6, "PBEsol": 7.6, "LDA": 7.6, "HSE06": 5.6}, "d33f_pm_per_V": {"r²SCAN+rVV10": -3.44, "r²SCAN": -3.09, "PBEsol": -3.36, "LDA": -3.6, "HSE06": -3.0}, "C11_C22_C33_GPa": {"r²SCAN+rVV10": [388, 398, 393], "r²SCAN": [366, 396, 395], "PBEsol": [371, 380, 377], "LDA": [407, 400, 391], "HSE06": [360, 403, 401]}, "C23_C13_C12_GPa": {"r²SCAN+rVV10": [130, 119, 153], "r²SCAN": [129, 110, 143], "PBEsol": [128, 117, 148], "LDA": [137, 134, 167], "HSE06": [130, 106, 140]}, "C44_C55_C66_GPa": {"r²SCAN+rVV10": [92, 87, 125], "r²SCAN": [90, 81, 121], "PBEsol": [85, 81, 118], "LDA": [90, 89, 127], "HSE06": [92, 79, 120]}, "Hill_bulk_and_shear_moduli_GPa": {"r²SCAN+rVV10": [220, 111], "r²SCAN": [213, 108], "PBEsol": [213, 104], "LDA": [230, 110], "HSE06": [212, 108]}, "gap_eV": {"r²SCAN+rVV10": 3.82, "r²SCAN": 3.91, "PBEsol": 3.42, "LDA": 3.37, "HSE06": 5.03}, "lattice_constants_A": {"r²SCAN+rVV10": [5.245, 5.034, 5.073], "r²SCAN": [5.261, 5.046, 5.088], "PBEsol": [5.241, 5.033, 5.07], "LDA": [5.194, 4.993, 5.026], "HSE06": [5.258, 5.05, 5.09]}, "what_explains_them_in_r²SCAN+rVV10": {"volume_per_cation_site_A3": 33.48, "density_g_per_cm3": 10.136, "by_element": {"Y": {"coordination": 6.4, "bond_A": 2.254, "bader_charge_e": 2.24, "mean_born_charge_e": 3.96, "shift_against_O_pm_per_MV_per_cm": 0.93, "shift_against_O_pm_per_percent_of_strain": -1.7}, "Hf": {"coordination": 6.7, "bond_A": 2.129, "bader_charge_e": 2.73, "mean_born_charge_e": 5.17, "shift_against_O_pm_per_MV_per_cm": 0.71, "shift_against_O_pm_per_percent_of_strain": -0.97}, "O": {"coordination": 3.4, "bond_A": 2.133, "bader_charge_e": -1.37, "mean_born_charge_e": -2.59}}, "largest_shear_stress_that_the_held_shape_leaves_GPa": 0.6, "anions'_mean_polar_shift_A": 0.272, "vacancies'_and_guest_anions'_sites": [{"what": "anion vacancy", "bonded_sites": ["Hf", "Hf", "Y"], "nearest_dopant_A": 2.0}], "effective_polar_frequency_per_cm": 305, "ions'_part_of_the_permittivity_33": {"linear": 17.5, "between fields of ±1 MV/cm": 17.5}, "with_the_ions_clamped": {"e33_C_per_m2": 0.58, "C33_GPa": 443}, "ions'_part_of_e33_C_per_m2": {"linear": -1.92, "between strains of ±0.5%": -1.92}}}, "tetragonal (P4₂/nmc)": {"mean_static_permittivity": {"r²SCAN+rVV10": 58.6, "r²SCAN": 31.0, "PBEsol": 59.4, "LDA": 42.0, "HSE06": 36.7}, "static_permittivity's_principal_values": {"r²SCAN+rVV10": [20.0, 73.6, 82.2], "r²SCAN": [20.7, 33.3, 38.9], "PBEsol": [21.4, 77.0, 79.6], "LDA": [21.6, 48.6, 55.7], "HSE06": [20.5, 38.4, 51.3]}, "mean_optical_permittivity": {"r²SCAN+rVV10": 4.72, "r²SCAN": 4.66, "PBEsol": 5.12, "LDA": 5.16, "HSE06": 4.38}, "Hill_bulk_and_shear_moduli_GPa": {"r²SCAN+rVV10": [203, 64]}, "gap_eV": {"r²SCAN+rVV10": 4.97, "r²SCAN": 4.96, "PBEsol": 4.39, "LDA": 4.3, "HSE06": 6.06}, "lattice_constants_A": {"r²SCAN+rVV10": [5.153, 5.065, 5.072], "r²SCAN": [5.177, 5.093, 5.101], "PBEsol": [5.143, 5.062, 5.071], "LDA": [5.082, 5.019, 5.029], "HSE06": [5.179, 5.101, 5.08]}, "share_of_Hf_and_Zr_with_eight_bonds_of_those_that_vacancies_allow": {"r²SCAN+rVV10": 0.99, "r²SCAN": 0.42, "PBEsol": 0.99, "LDA": 0.99, "HSE06": 0.53}, "what_explains_them_in_r²SCAN+rVV10": {"volume_per_cation_site_A3": 33.1, "density_g_per_cm3": 10.255, "by_element": {"Y": {"coordination": 7.7, "bond_A": 2.312, "bader_charge_e": 2.26, "mean_born_charge_e": 3.97, "shift_against_O_pm_per_MV_per_cm": 4.17}, "Hf": {"coordination": 6.7, "bond_A": 2.142, "bader_charge_e": 2.74, "mean_born_charge_e": 5.25, "shift_against_O_pm_per_MV_per_cm": 3.62}, "O": {"coordination": 3.4, "bond_A": 2.151, "bader_charge_e": -1.38, "mean_born_charge_e": -2.63}}, "largest_shear_stress_that_the_held_shape_leaves_GPa": 0.6, "anions'_mean_tetragonal_shift_along_a_b_c_A": [0.22, 0.01, 0.06], "vacancies'_and_guest_anions'_sites": [{"what": "anion vacancy", "bonded_sites": ["Hf", "Hf", "Hf", "Hf"], "nearest_dopant_A": 4.0}], "effective_polar_frequency_per_cm": 169, "ions'_part_of_the_permittivity_33": {"linear": 75.1, "between fields of ±1 MV/cm": 90.7}}}, "monoclinic (P2₁/c)": {"mean_static_permittivity": {"r²SCAN+rVV10": 17.1, "r²SCAN": 17.5, "PBEsol": 18.1, "LDA": 17.3, "HSE06": 16.9}, "static_permittivity's_principal_values": {"r²SCAN+rVV10": [14.3, 17.9, 19.2], "r²SCAN": [14.7, 18.2, 19.6], "PBEsol": [15.0, 18.8, 20.4], "LDA": [14.3, 17.9, 19.5], "HSE06": [14.4, 17.4, 18.7]}, "mean_optical_permittivity": {"r²SCAN+rVV10": 4.52, "r²SCAN": 4.49, "PBEsol": 4.88, "LDA": 4.91, "HSE06": 4.21}, "Hill_bulk_and_shear_moduli_GPa": {"r²SCAN+rVV10": [188, 99]}, "gap_eV": {"r²SCAN+rVV10": 3.99, "r²SCAN": 4.06, "PBEsol": 3.57, "LDA": 3.5, "HSE06": 5.17}, "lattice_constants_A": {"r²SCAN+rVV10": [5.276, 5.112, 5.199], "r²SCAN": [5.308, 5.135, 5.198], "PBEsol": [5.285, 5.117, 5.193], "LDA": [5.234, 5.072, 5.154], "HSE06": [5.315, 5.147, 5.192]}, "what_explains_them_in_r²SCAN+rVV10": {"angles_deg": [90.0, 90.0, 99.2], "volume_per_cation_site_A3": 34.61, "density_g_per_cm3": 9.808, "by_element": {"Y": {"coordination": 6.3, "bond_A": 2.234, "bader_charge_e": 2.23, "mean_born_charge_e": 3.91, "shift_against_O_pm_per_MV_per_cm": 0.47}, "Hf": {"coordination": 6.7, "bond_A": 2.125, "bader_charge_e": 2.72, "mean_born_charge_e": 5.1, "shift_against_O_pm_per_MV_per_cm": 0.51}, "O": {"coordination": 3.4, "bond_A": 2.13, "bader_charge_e": -1.37, "mean_born_charge_e": -2.55}}, "largest_shear_stress_that_the_held_shape_leaves_GPa": 0.3, "vacancies'_and_guest_anions'_sites": [{"what": "anion vacancy", "bonded_sites": ["Hf", "Hf", "Y"], "nearest_dopant_A": 2.1}], "effective_polar_frequency_per_cm": 342, "ions'_part_of_the_permittivity_33": {"linear": 13.3, "between fields of ±1 MV/cm": 13.3}}}}, "changes": {"from": "HfO2, stress-free", "the polar phase's mean static permittivity": {"r²SCAN+rVV10": 0.1, "r²SCAN": 0.1, "PBEsol": 0.0, "LDA": 0.1, "HSE06": 0.1, "methods_agree_on_the_sign": "too close to tell"}, "the polar phase's e33, in C/m²": {"r²SCAN+rVV10": 0.06, "r²SCAN": 0.06, "PBEsol": 0.08, "LDA": 0.07, "HSE06": 0.1, "methods_agree_on_the_sign": "yes"}, "the polar phase's d33 with its plane clamped, in pm/V": {"r²SCAN+rVV10": -0.02, "r²SCAN": 0.01, "PBEsol": 0.06, "LDA": 0.04, "HSE06": 0.11, "methods_agree_on_the_sign": "too close to tell"}, "the tetragonal phase's mean static permittivity": {"r²SCAN+rVV10": -21.0, "r²SCAN": -91.1, "PBEsol": -26.0, "LDA": -14.2, "HSE06": -44.6, "methods_agree_on_the_sign": "yes"}, "the monoclinic phase's mean static permittivity": {"r²SCAN+rVV10": -0.2, "r²SCAN": -0.1, "PBEsol": -0.1, "LDA": -0.2, "HSE06": -0.1, "methods_agree_on_the_sign": "too close to tell"}}, "r²SCAN+rVV10_structure_of_the_polar_phase": {"cell_A": [[10.489, 0.0, 0.0], [0.0, 10.069, 0.0], [0.0, 0.0, 10.145]], "fractional_positions": {"Y": "0.9879 0.9955 0.9972; 0.7653 0.4871 0.7434", "Hf": "0.9842 0.9908 0.5017; 0.0180 0.7555 0.7496; 0.0189 0.7582 0.2497; 0.9840 0.4905 0.9997; 0.9844 0.4906 0.4971; 0.0157 0.2585 0.7501; 0.0175 0.2607 0.2507; 0.7659 0.9872 0.7465; 0.7683 0.9950 0.2543; 0.7401 0.7685 0.0184; 0.7354 0.7598 0.4975; 0.7667 0.4912 0.2501; 0.7340 0.2578 0.0016; 0.7339 0.2556 0.4979; 0.4835 0.9917 0.9976; 0.4825 0.9938 0.4970; 0.4983 0.7641 0.7414; 0.5148 0.7588 0.2488; 0.4858 0.4899 0.0038; 0.4865 0.4877 0.5036; 0.5161 0.2553 0.7512; 0.5162 0.2588 0.2500; 0.2605 0.9927 0.7501; 0.2664 0.9918 0.2485; 0.2342 0.7566 0.9997; 0.2321 0.7578 0.4980; 0.2681 0.4880 0.7508; 0.2683 0.4914 0.2524; 0.2329 0.2618 0.0040; 0.2335 0.2577 0.5000", "O": "0.8572 0.8460 0.8725; 0.8829 0.8509 0.6251; 0.8689 0.8559 0.3776; 0.8783 0.8512 0.1337; 0.9333 0.5933 0.8234; 0.8227 0.5920 0.5550; 0.9365 0.5874 0.3127; 0.8122 0.5880 0.0615; 0.8732 0.3439 0.8784; 0.8851 0.3512 0.6210; 0.8660 0.3556 0.3745; 0.8834 0.3591 0.1271; 0.9304 0.0857 0.7994; 0.8117 0.0828 0.5631; 0.9348 0.0915 0.3217; 0.8110 0.0944 0.0790; 0.6152 0.8609 0.8745; 0.6280 0.8911 0.6251; 0.6152 0.8928 0.3757; 0.6320 0.9015 0.1273; 0.5825 0.6468 0.5940; 0.6846 0.6626 0.3180; 0.5719 0.6589 0.0703; 0.6141 0.3896 0.8778; 0.6280 0.3819 0.6201; 0.6180 0.3964 0.3739; 0.6335 0.3936 0.1265; 0.6788 0.1488 0.8266; 0.5665 0.1546 0.5718; 0.6807 0.1604 0.3214; 0.5619 0.1612 0.0697; 0.3623 0.8565 0.8721; 0.3783 0.8578 0.6197; 0.3653 0.8549 0.3718; 0.3872 0.8557 0.1213; 0.4475 0.5908 0.8248; 0.3258 0.5954 0.5765; 0.4360 0.5921 0.3263; 0.3207 0.5913 0.0739; 0.3675 0.3555 0.8759; 0.3833 0.3541 0.6262; 0.3690 0.3561 0.3776; 0.3825 0.3552 0.1275; 0.4334 0.0843 0.8168; 0.3154 0.0905 0.5703; 0.4337 0.0903 0.3196; 0.3172 0.0882 0.0673; 0.1204 0.8857 0.8687; 0.1325 0.8943 0.6221; 0.1166 0.8950 0.3750; 0.1404 0.8877 0.1284; 0.1882 0.6549 0.8197; 0.0706 0.6572 0.5703; 0.1842 0.6583 0.3221; 0.0655 0.6613 0.0679; 0.1191 0.3951 0.8761; 0.1355 0.3948 0.6265; 0.1191 0.3946 0.3758; 0.1349 0.4030 0.1271; 0.1798 0.1572 0.8260; 0.0671 0.1607 0.5682; 0.1857 0.1606 0.3203; 0.0713 0.1725 0.0771"}}, "notes_on_the_results": {"doubts": ["In r²SCAN and HSE06 the tetragonal cell has distorted with the cell's own period, and only 42 to 53% of the Hf and Zr that could have eight bonds keep them. That can halve its permittivity. The other methods are in a less distorted form.", "The tetragonal phase's ions don't respond linearly to fields of ±1 MV/cm in r²SCAN+rVV10, so its linear values may hold only for much smaller ones.", "The methods disagree widely on the tetragonal phase's mean static permittivity: from 31.0 to 59.4."]}, "run_times": ["one phase's search with PET-MAD, and its r²SCAN+rVV10 relaxations in our DFT code, 3 runs (95 atoms): 756 to 1,658 s each on 4 vCPUs (AMD EPYC).", "one phase's search with PET-MAD, and its r²SCAN+rVV10 relaxations in our DFT code, 3 runs (95 atoms): 1,033 to 1,772 s each on 8 vCPUs (AMD EPYC).", "r²SCAN+rVV10 relaxations and responses to fields and strains, for 3 phases, in our DFT code (95 atoms): 5,229 s on 8 vCPUs (AMD EPYC).", "the phases relaxed again in r²SCAN, in our DFT code, with steps from PET-MAD (95 atoms): 354 s on 4 vCPUs (AMD EPYC).", "r²SCAN relaxations and responses to fields and strains, for 3 phases, in our DFT code (95 atoms): 2,618 s on 8 vCPUs (AMD EPYC).", "the phases relaxed again in PBEsol, in our DFT code, with steps from PET-MAD (95 atoms): 166 s on 4 vCPUs (AMD EPYC).", "PBEsol relaxations and responses to fields and strains, for 3 phases, in our DFT code (95 atoms): 2,433 s on 8 vCPUs (AMD EPYC).", "the phases relaxed again in LDA, in our DFT code, with steps from PET-MAD (95 atoms): 192 s on 4 vCPUs (AMD EPYC).", "LDA relaxations and responses to fields and strains, for 3 phases, in our DFT code (95 atoms): 2,171 s on 8 vCPUs (AMD EPYC).", "HSE06 relaxations and responses to fields and strains, for 3 phases, in our DFT code (95 atoms): 525 s on one H100."]}